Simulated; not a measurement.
{"property": "hyperfine couplings of a paramagnetic defect, as ESR and ENDOR would see them", "host": "monoclinic HfO₂", "formula": "HfO2", "defect": "Sc on a site of Hf next to an interstitial H", "symbol": "Sc_Hf–H_i", "charge": -1, "spin_S": "1/2", "method": "Every coupling is calculated by DFT, and not measured, in the plane-wave PAW program VASP 6.6.1 (a patched build), with the tensors as in Szász, Hornos, Marsman and Gali (Phys. Rev. B 88, 075202). Each is under its method's name: the screened hybrid HSE06; DD-PBE0, an unscreened hybrid with a share of 1/ε∞ = 0.22 of exact exchange (with ε∞ from r²SCAN in our DFT code); the meta-GGA r²SCAN; or the GGA PBEsol. With less exact exchange a trapped carrier tends to spread further. The cell has 144 sites, on r²SCAN's lattice from our DFT code, with the Γ point alone, a cutoff of 400 eV and the PAW files H, Hf_sv, O and Sc_sv. The starting structure and the spin came from an earlier search over sites, shapes and spins, in r²SCAN and HSE06 in our DFT code. HSE06 relaxed it at that spin, aiming at forces under 0.05 eV/Å. Each method was then made self-consistent at that one structure and spin, from HSE06's orbitals. The contact term includes VASP's perturbative term for the core's polarisation at O and Sc, which VASP finds with a GGA's potential in every method. It leaves out the frozen core's polarisation at Hf. No quadrupole coupling is given for Hf, as the field gradient there depends too much on the PAW file or on spin–orbit coupling. The calculation is scalar-relativistic, with no spin–orbit coupling, and so has no g shift and no orbital term. It has no vibrations either. Nuclear spins, moments and abundances are from EasySpin's table, after Stone (IAEA INDC(NDS)-0658 and 0650).", "lab_check": "Couplings of a host's own d metal, or of a guest like it, with spin in its d shell are hardly checked, and may be as poor as those of other transition metals. For transition-metal guests' own nuclei, the method missed its check against 28 measured couplings: HSE06's median error in a coupling's size was 39%, with 8 within 30%. DD-PBE0's was 39%, r²SCAN's 51% and PBEsol's 48%. Even the 16 d³ and d⁵ ions of V to Fe, which have little orbital moment, were all too small in size in HSE06, by 30 to 57%. The 5 d⁷ and d⁸ ions of Co, Ni and Cu, whose orbital term is left out, were all too large, by 15 to 216%. For nuclei other than transition-metal guests' own, the method passed its check against 73 measured couplings of 45 centres: HSE06's median error in a coupling's size was 7%, with 65 within 30%. DD-PBE0's was 7%, r²SCAN's 10% and PBEsol's 19%. HSE06's median error in 16 measured quadrupole couplings' sizes was 8%, and 58 of 71 centres had the point group of their source's model. Signs weren't checked, and many of the measured values were read from abstracts or from others' tables. Another 8 measured centres have no finished calculation.", "known_error": "In tests in HSE06 on a few centres, the largest coupling of the atom with the most spin changed by up to 7% in a cell twice as large (5 centres, in SiC, AlN, Si₃N₄ and HfO₂), by up to 3% with a higher cutoff and finer grids (9 centres), and by under 1% when relaxed further (10). In the first two of those tests, weaker couplings changed by up to 11% and 6%. All of those were at the Γ point. For five more centres in smaller cells of InGaZnO₄, In₂O₃ and ZnO, three of them at a mean-value point, the higher cutoff and finer grids changed none by over 4%. In narrower gaps the spin reaches further, and the errors are larger: for Se⁺ in Si, in PBEsol, 512 sites on a mesh changed the nearest Si's coupling by about 20%, and a weaker one by over a factor of two. Each PAW file was tested on a few small radicals or free ions, against all-electron X2C in PySCF in the same functional, with the coupling's operator by our own code. Each isotope below has VASP's error in a for the worst test with s-like spin, and for the worst with pure p or d spin, whose a comes from polarisation alone, where there was such a test. Those errors are percentages of the all-electron HSE06 value, and a positive one lies on the side away from zero. With p or d spin, much of r²SCAN's and PBEsol's difference from HSE06 in a is this error in the core's treatment, so b and the atoms' spins compare the functionals more fairly. The field gradients weren't tested in that way. Quadrupole couplings of B, Zn, Ga, Ge and In may be somewhat off. Searching 61 defects again, with three times the random moves, found a lower state at 7 of their 183 stable charges (4%).", "definitions": "Couplings are for H = S·A·I, with the state's whole spin S, and include the sign of the isotope's magnetic moment. The isotropic part a is the contact term. The axial part b is half of the dipolar principal value of largest size, so an axial tensor has a + 2b along its axis and a − b across it. At g = 2, 28.0 MHz splits a line by 1 mT. Vzz is the electric field gradient's principal value of largest size, and η is |Vxx − Vyy|/|Vzz|. In the methods other than HSE06, b and Vzz are from the principal values whose axes lie nearest to HSE06's. An atom's spin is the net spin, in electrons, of all the space that is nearer to it than to any other atom, so a vacancy's is shared among its neighbours. The parts by angular momentum are those within its PAW sphere, which misses much of a diffuse orbital and can take in some of a neighbour's. Places are in Å from the defect's middle. They and the axes are in the Cartesian frame of the primitive cell below. A small v is a vacancy.", "notes": ["In the search this charge was never the lowest, at any Fermi level in the gap, so it would be seen only out of equilibrium, as after light or irradiation.", "Spin lies in the d shell of Hf. Except in high-spin d⁵ and octahedral d³, the missing orbital term can change its couplings by up to a factor of three, or even their sign."], "structure_in_HSE06": {"in_words": "One H lies between the sites, with 1 O at 0.99 Å. One Sc lies on a 7-fold site of Hf, with 7 O at 2.10 to 2.23 Å and 1 H at 2.38 Å. Those two atoms are 2.38 Å apart.", "atoms_as_element_x_y_z_spin": ["H -1.15 0.23 0.19 0.18", "Sc 1.15 -0.23 -0.19 0.01", "O -0.66 0.85 -0.41 0.05", "O -0.18 -1.66 0.57 0.00", "O 2.65 -1.34 -1.18 0.00", "O 0.29 -0.84 -2.10 0.00", "O 1.69 1.30 1.28 0.00", "O 2.19 -1.25 1.49 0.00", "O 2.13 1.39 -1.38 0.00", "Hf -1.98 2.42 0.36 0.19", "O -2.49 -1.28 -1.14 0.01", "O -1.19 1.82 2.20 0.03", "Hf -1.43 0.21 -2.38 0.01", "O -2.98 1.37 -1.36 0.02", "O -3.00 -1.25 1.49 0.04", "Hf -2.34 0.26 2.86 0.11", "Hf -4.05 -0.15 -0.14 0.12", "O -3.63 1.36 1.33 0.08"]}, "spin_on_all_atoms_by_element": {"HSE06": {"H": 0.18, "Hf": 0.5, "O": 0.32, "Sc": 0.01}, "DD-PBE0": {"H": 0.17, "Hf": 0.5, "O": 0.32, "Sc": 0.01}, "r²SCAN": {"H": 0.17, "Hf": 0.49, "O": 0.32, "Sc": 0.02}, "PBEsol": {"H": 0.15, "Hf": 0.5, "O": 0.33, "Sc": 0.02}}, "isotopes": {"¹H": {"I": "1/2", "γ/2π_MHz/T": 42.577, "natural_abundance_percent": 99.9885, "tests_on_radicals": {"with s-like spin": {"all_electron_a_in_HSE06_MHz": 1440, "VASP's_error_percent": {"HSE06": 0, "r²SCAN": 1, "PBEsol": 0}}}}, "⁴⁵Sc": {"I": "7/2", "γ/2π_MHz/T": 10.359, "Q_barn": -0.22, "natural_abundance_percent": 100.0, "tests_on_radicals": {"with pure d spin": {"all_electron_a_in_HSE06_MHz": -230, "VASP's_error_percent": {"HSE06": 3, "r²SCAN": -24, "PBEsol": 4}}, "with s-like spin": {"all_electron_a_in_HSE06_MHz": 1569, "VASP's_error_percent": {"HSE06": -4, "r²SCAN": 1, "PBEsol": -4}}, "VASP's_error_in_b_in_HSE06_percent": 13}}, "¹⁷O": {"I": "5/2", "γ/2π_MHz/T": -5.774, "Q_barn": -0.0256, "natural_abundance_percent": 0.038, "tests_on_radicals": {"with s-like spin": {"all_electron_a_in_HSE06_MHz": -275, "VASP's_error_percent": {"HSE06": 3, "r²SCAN": 15, "PBEsol": 6}}, "with pure p spin": {"all_electron_a_in_HSE06_MHz": -58.8, "VASP's_error_percent": {"HSE06": 5, "r²SCAN": 69, "PBEsol": 19}}, "VASP's_error_in_b_in_HSE06_percent": 2}}, "¹⁷⁷Hf": {"I": "7/2", "γ/2π_MHz/T": 1.728, "Q_barn": 3.37, "natural_abundance_percent": 18.6, "tests_on_radicals": {"with pure d spin": "none", "with s-like spin": {"all_electron_a_in_HSE06_MHz": 511, "VASP's_error_percent": {"HSE06": 10, "r²SCAN": 10, "PBEsol": 12}}, "VASP's_error_in_b_in_HSE06_percent": -7}}}, "about_the_shells": "No symmetry was imposed on the runs. The approximate point group has those of the crystal's operations that keep the nearby atoms within 0.07 Å (0.2 Å in a flexible network, if its bonds match), and the main spins and their couplings within 15%, in HSE06 or on a mesh if one was run. Spins and tensors are averaged over it, since the supercell and its k-point often have less symmetry than the defect. Where they split like nuclei by more than that, the group found is too low. A shell is the nuclei of one element that lie about as far from the defect's middle and whose principal values match within about 5% of the largest, by symmetry or by chance. Its values are their mean, and its place, neighbours and axis are those of one of them. Only the defect's own atoms, those with the most spin and the most strongly coupled are given, and none that lies nearly as close to the defect's image in the next cell. The values are for one frozen structure, whose spin can be gathered on fewer atoms than ESR finds. A real centre that hops or tunnels between like distortions shows their average, and one on another of the host's sites may differ.", "approximate_point_group": "C1", "shells": [{"nucleus": "¹H", "count": 1, "role": "the defect's own", "place_Å": "-1.15 0.23 0.19", "from_the_nearest_atom_with_the_most_spin_Å": 2.35, "neighbours": "1 O at 0.99 Å, 1 Hf at 2.35 Å and 1 Sc at 2.38 Å", "spin_on_each_atom": {"HSE06": 0.176, "DD-PBE0": 0.175, "r²SCAN": 0.167, "PBEsol": 0.152}, "spin_in_its_sphere_in_HSE06": {"s": -0.002, "p": 0.01}, "isotropic_a_MHz": {"HSE06": -12.0, "DD-PBE0": -10.6, "r²SCAN": -5.78, "PBEsol": 0.63}, "axial_b_MHz": {"HSE06": 11.7, "DD-PBE0": 11.6, "r²SCAN": 11.9, "PBEsol": 9.52}, "principal_values_in_HSE06_MHz": [-28.6, -18.8, 11.4], "axis_of_b_in_HSE06": "0.78 0.13 -0.61"}, {"nucleus": "⁴⁵Sc", "count": 1, "role": "the defect's own", "place_Å": "1.15 -0.23 -0.19", "from_the_nearest_atom_with_the_most_spin_Å": 4.14, "neighbours": "7 O at 2.10 to 2.23 Å and 1 H at 2.38 Å", "spin_on_each_atom": {"HSE06": 0.011, "DD-PBE0": 0.011, "r²SCAN": 0.016, "PBEsol": 0.02}, "spin_in_its_sphere_in_HSE06": {"d": 0.011}, "isotropic_a_MHz": {"HSE06": -0.41, "DD-PBE0": -0.44, "r²SCAN": -0.78, "PBEsol": -1.37}, "core's_part_of_a_in_HSE06_MHz": -1.99, "axial_b_MHz": {"HSE06": -0.64, "DD-PBE0": -0.67, "r²SCAN": -0.95, "PBEsol": -1.17}, "principal_values_in_HSE06_MHz": [-1.69, 0.78, -0.31], "quadrupole_coupling_eQVzz/h_MHz": {"HSE06": 5.34, "DD-PBE0": 5.4, "r²SCAN": 5.66, "PBEsol": 5.65}, "η_in_HSE06": 0.6}, {"nucleus": "¹⁷O", "count": 1, "place_Å": "-0.66 0.85 -0.41", "from_the_nearest_atom_with_the_most_spin_Å": 2.19, "neighbours": "1 H at 0.99 Å, 1 Sc at 2.12 Å and 2 Hf at 2.19 to 2.21 Å", "spin_on_each_atom": {"HSE06": 0.053, "DD-PBE0": 0.053, "r²SCAN": 0.053, "PBEsol": 0.044}, "spin_in_its_sphere_in_HSE06": {"s": 0.004, "p": 0.039}, "isotropic_a_MHz": {"HSE06": -36.4, "DD-PBE0": -36.1, "r²SCAN": -40.6, "PBEsol": -29.4}, "core's_part_of_a_in_HSE06_MHz": 6.84, "axial_b_MHz": {"HSE06": -9.4, "DD-PBE0": -9.36, "r²SCAN": -9.15, "PBEsol": -7.61}, "principal_values_in_HSE06_MHz": [-55.2, -27.2, -26.7], "axis_of_b_in_HSE06": "0.65 0.51 -0.56", "quadrupole_coupling_eQVzz/h_MHz": {"HSE06": -5.99, "DD-PBE0": -5.98, "r²SCAN": -6.17, "PBEsol": -5.69}, "η_in_HSE06": 0.19}, {"nucleus": "¹⁷⁷Hf", "count": 1, "role": "the one with the most spin in HSE06", "place_Å": "-1.98 2.42 0.36", "neighbours": "7 O at 2.09 to 2.24 Å and 1 H at 2.35 Å", "spin_on_each_atom": {"HSE06": 0.191, "DD-PBE0": 0.188, "r²SCAN": 0.176, "PBEsol": 0.163}, "spin_in_its_sphere_in_HSE06": {"s": 0.001, "p": 0.002, "d": 0.183}, "isotropic_a_MHz": {"HSE06": -22.6, "DD-PBE0": -20.8, "r²SCAN": -28.9}, "axial_b_MHz": {"HSE06": 5.54, "DD-PBE0": 5.64, "r²SCAN": 4.37, "PBEsol": 5.1}, "principal_values_in_HSE06_MHz": [-30.9, -25.4, -11.5], "axis_of_b_in_HSE06": "0.02 0.99 -0.10"}, {"nucleus": "¹⁷⁷Hf", "count": 1, "place_Å": "-4.56 2.86 2.49", "from_the_nearest_atom_with_the_most_spin_Å": 3.38, "neighbours": "7 O at 2.04 to 2.24 Å", "spin_on_each_atom": {"HSE06": 0.023, "DD-PBE0": 0.023, "r²SCAN": 0.025, "PBEsol": 0.03}, "spin_in_its_sphere_in_HSE06": {"s": 0.001, "d": 0.022}, "isotropic_a_MHz": {"HSE06": 23.8, "DD-PBE0": 24.1, "r²SCAN": 20.4, "PBEsol": 23.3}, "axial_b_MHz": {"HSE06": -0.95, "DD-PBE0": -0.97, "r²SCAN": -0.96, "PBEsol": -1.12}, "principal_values_in_HSE06_MHz": [24.8, 24.7, 21.9], "axis_of_b_in_HSE06": "-0.33 -0.59 0.74"}, {"nucleus": "¹⁷O", "count": 1, "place_Å": "-3.63 1.36 1.33", "from_the_nearest_atom_with_the_most_spin_Å": 2.19, "neighbours": "4 Hf at 2.11 to 2.28 Å", "spin_on_each_atom": {"HSE06": 0.079, "DD-PBE0": 0.079, "r²SCAN": 0.076, "PBEsol": 0.071}, "spin_in_its_sphere_in_HSE06": {"s": 0.001, "p": 0.027}, "isotropic_a_MHz": {"HSE06": -9.47, "DD-PBE0": -9.18, "r²SCAN": -14.7, "PBEsol": -4.46}, "core's_part_of_a_in_HSE06_MHz": 5.07, "axial_b_MHz": {"HSE06": -7.6, "DD-PBE0": -7.6, "r²SCAN": -7.61, "PBEsol": -6.71}, "principal_values_in_HSE06_MHz": [-24.7, -2.18, -1.54], "axis_of_b_in_HSE06": "0.76 -0.57 -0.32", "quadrupole_coupling_eQVzz/h_MHz": {"HSE06": -0.55, "DD-PBE0": -0.54, "r²SCAN": -0.52, "PBEsol": -0.44}, "η_in_HSE06": 0.45}, {"nucleus": "¹⁷⁷Hf", "count": 1, "place_Å": "-4.55 -2.33 2.46", "from_the_nearest_atom_with_the_most_spin_Å": 5.79, "neighbours": "7 O at 2.04 to 2.26 Å", "spin_on_each_atom": {"HSE06": 0.011, "DD-PBE0": 0.011, "r²SCAN": 0.013, "PBEsol": 0.015}, "spin_in_its_sphere_in_HSE06": {"s": 0.001, "d": 0.011}, "isotropic_a_MHz": {"HSE06": 22.1, "DD-PBE0": 22.5, "r²SCAN": 20.8, "PBEsol": 23.2}, "axial_b_MHz": {"HSE06": -0.48, "DD-PBE0": -0.49, "r²SCAN": -0.46, "PBEsol": -0.55}, "principal_values_in_HSE06_MHz": [22.9, 22.3, 21.2], "axis_of_b_in_HSE06": "0.48 0.03 0.88"}, {"nucleus": "¹⁷⁷Hf", "count": 1, "place_Å": "-4.05 -0.15 -0.14", "from_the_nearest_atom_with_the_most_spin_Å": 3.34, "neighbours": "7 O at 2.08 to 2.24 Å", "spin_on_each_atom": {"HSE06": 0.115, "DD-PBE0": 0.115, "r²SCAN": 0.11, "PBEsol": 0.108}, "spin_in_its_sphere_in_HSE06": {"s": 0.001, "p": 0.002, "d": 0.101}, "isotropic_a_MHz": {"HSE06": -13.6, "DD-PBE0": -12.9, "r²SCAN": -19.7, "PBEsol": -8.11}, "axial_b_MHz": {"HSE06": 4.54, "DD-PBE0": 4.63, "r²SCAN": 3.93, "PBEsol": 4.48}, "principal_values_in_HSE06_MHz": [-18.4, -17.9, -4.54], "axis_of_b_in_HSE06": "0.98 0.16 0.10"}], "agreement_between_methods": {"about": "Each is against HSE06. The overlap is 1 − Σ|s − s′|/Σ(|s| + |s′|) over all atoms, and is 1 where their spins are the same. The counts and the mean are over the shells above that have a principal value of 5 MHz or more in HSE06, and the mean is of the changes' sizes, in the principal value whose axis lies nearest to that of HSE06's largest. DD-PBE0 has nearly HSE06's share of exact exchange in this host, so their agreement is little test.", "DD-PBE0": {"overlap_of_the_atoms'_spins": 1.0, "shells_with_the_same_sign_of_a": "7 of 7", "same_strongest_shell": true, "mean_change_in_the_largest_principal_value_percent": 3}, "r²SCAN": {"overlap_of_the_atoms'_spins": 0.96, "shells_with_the_same_sign_of_a": "7 of 7", "same_strongest_shell": true, "mean_change_in_the_largest_principal_value_percent": 16}, "PBEsol": {"overlap_of_the_atoms'_spins": 0.91, "shells_with_the_same_sign_of_a": "6 of 7", "same_strongest_shell": true, "mean_change_in_the_largest_principal_value_percent": 26}}, "host_crystal": {"space_group": "P2_1/c", "primitive_cell_Å": ["5.1136 0.0000 -0.0068", "0.0000 5.1816 0.0000", "-0.8647 0.0000 5.2237"], "supercell_matrix": [[-1, 2, -1], [1, 2, 1], [2, -1, -1]], "nearest_image_Å": 12.4}, "run_times": ["a rough start in PBEsol or PBEsol+U, an HSE06 relaxation, and the couplings in HSE06 and then in the three other methods, in VASP (145 atoms): 6,435 s on 16 vCPUs (AMD EPYC)."]}